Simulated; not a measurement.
{"material": "amorphous SiO₂/largely crystalline HfO₂ with an oxide layer of 50% Ta and 50% V", "family": "dipole layers between amorphous silica and largely crystalline hafnia", "design": {"dopant": "Ta", "codopant": "V", "share": 50}, "added_cations_1e14_per_cm2": {"Ta": 3.63, "V": 3.63}, "method": "Learned potentials made this structure. NEP89 quenched the two films, and PET-MAD relaxed them, and then, with every mass set to 25 u, melted the middle of the stack at 5000 K, held it at 3200 K for 4.5 ps, cooled it to 1400 K in 9 ps and then to 100 K, and relaxed it. r²SCAN at 500 eV (PAW, Γ point, dipole correction) then relaxed it for up to 12 steps, towards 0.12 eV/Å. Atoms tagged 0 stayed where the potentials put them, and those tagged 2 moved as one body. The undoped stacks' and crystalline oxides' values were calculated beforehand in the DFT code, with the same PAW files. A threshold shift is the vacuum step of a blank, which is the same stack with a layer of HfO₂, less this stack's.", "check_against_measurements": "This method missed its check: for six elements, differences between mean shifts were 0.32 V off, where 0.25 was allowed and predicting no change gives 0.44. That supports a large change's direction, and not its size. The other quantities are unchecked. No measured shift was compared for V.", "limits": "There is no silicon channel, gate metal or fixed charge, and the layer was put at the interface by hand. The potentials have no explicit long-range electrostatics. PET-MAD's energies favour large dipoles more than r²SCAN's do, so it probably exaggerates differences between layers. The slab's free faces can set its gap. The melt's height is fixed by an assumed volume for each oxide, which the added thickness mostly repeats.", "note": "This is one small glass. Its step scatters from glass to glass by 0.6 to 1.2 V, depending on the layer, so only the mean of many is a prediction. A state's shares are as the DFT code divides it among the atoms, and another division would give other shares.", "zero_of_the_shifts": "The blank only adds HfO₂ to HfO₂, which should shift nothing, yet its vacuum step lies 0.26 ± 0.05 V from that of the stack with no layer, for an unknown cause. So the zero of these shifts is unsure by about that much, and those from the blank were mostly more negative than the measured ones.", "threshold_shift_of_all_cells_V": {"mean": -0.324, "standard_error": 0.056, "cells": 124, "mean_from_the_stack_with_no_layer": -0.07}, "r2SCAN": {"vacuum_step_hafnia_less_silica_eV": -1.44, "slab_gap_eV": 2.173, "highest_filled_state_shares": {"Si": 0.0, "O": 0.95, "Hf": 0.03, "Ta": 0.01, "V": 0.0}, "lowest_empty_state_shares": {"Si": 0.0, "O": 0.26, "Hf": 0.01, "Ta": 0.02, "V": 0.71}, "threshold_shift_V": -0.473, "largest_force_left_eV_per_angstrom": 0.088, "dopants": {"Ta": {"effective_coordination_number": 5.59, "oxygen_bond_angstrom": 1.961, "share_of_its_oxygens_on_Si": 0.17, "share_of_its_oxygens_on_Hf": 0.57}, "V": {"effective_coordination_number": 3.97, "oxygen_bond_angstrom": 1.726, "share_of_its_oxygens_on_Si": 0.2, "share_of_its_oxygens_on_Hf": 0.27}}, "Si_O_Si_bridges": 43, "oxygens_on_one_Si": 10, "O_O_bonds": 0}, "structure_from_the_learned_potentials": {"cell_angstrom": [10.5, 10.5, 30.0], "elements": "Si Si O O O O Si Si O Si Si Si O O Si O O O O O Si Si Si O Si Si O O Si Si O Si O O O O O Si Si O O O O O O O O O O O Si O Si O O O Si O O O Si O O O O O O O O Si Si O O O O O O O O Hf Hf O Hf Hf O O Hf O O Hf Hf O O O Hf O O O O O O O Hf O O Hf Hf Hf Hf O O Hf Hf O O O Hf Hf O O O O O O Hf O O Hf Hf O O O O Hf O O Hf O O O Hf O Hf O Ta O O O O O V O O Ta V Ta O O O Ta O O O O O V O V O O O O", "tags": "0101000101110111110101010110000011101111000110111011010110100001100110101222221122222221122112121212111111122221122122211121221212122111112211111111111111111111111111111111", "positions_angstrom": [[0.085, 1.847, 6.356], [0.963, 8.05, 9.344], [5.733, 1.923, 9.019], [1.361, 2.911, 11.556], [9.48, 2.924, 5.725], [9.494, 8.159, 6.296], [8.336, 3.964, 6.352], [1.015, 8.791, 12.458], [6.788, 7.422, 6.067], [2.674, 2.235, 10.938], [6.798, 1.428, 10.174], [2.748, 9.164, 16.479], [6.843, 3.628, 5.778], [3.844, 6.696, 11.659], [4.702, 7.992, 11.236], [4.648, 4.24, 11.735], [6.204, 8.037, 11.803], [10.168, 8.887, 13.318], [8.656, 5.58, 6.248], [7.788, 9.731, 12.926], [0.212, 9.227, 6.648], [0.393, 4.151, 11.176], [4.4, 2.756, 8.624], [9.738, 4.421, 12.269], [8.275, 7.118, 6.728], [8.753, 7.111, 9.815], [1.019, 8.69, 10.841], [4.267, 8.167, 5.285], [3.259, 9.254, 6.035], [3.869, 7.798, 8.404], [1.657, 8.867, 5.924], [5.261, 3.991, 6.038], [0.076, 7.508, 19.525], [8.195, 5.91, 10.758], [3.604, 1.605, 12.185], [4.216, 2.88, 5.413], [4.026, 9.392, 11.666], [3.012, 0.102, 11.813], [7.327, 9.172, 11.476], [3.427, 3.153, 9.849], [1.594, 2.156, 5.807], [10.28, 0.24, 6.16], [2.362, 7.375, 8.831], [4.852, 7.97, 9.639], [1.845, 10.126, 12.822], [8.092, 7.309, 8.348], [8.331, 1.757, 9.674], [2.364, 0.699, 10.408], [6.396, 2.086, 11.586], [3.715, 9.208, 7.606], [8.345, 5.286, 12.276], [8.551, 8.472, 10.677], [5.203, 6.975, 5.964], [8.427, 6.349, 13.471], [8.313, 3.641, 7.933], [9.053, 0.27, 14.993], [8.856, 9.438, 14.104], [0.012, 2.103, 7.958], [10.327, 6.9, 9.467], [4.516, 6.73, 7.404], [3.172, 1.799, 6.084], [5.078, 5.465, 5.339], [3.427, 1.845, 7.695], [1.464, 5.412, 11.176], [10.139, 3.774, 9.801], [3.462, 0.288, 5.528], [4.916, 3.97, 7.651], [1.665, 7.938, 16.743], [6.749, 10.33, 10.493], [9.313, 2.744, 8.826], [2.493, 6.034, 12.256], [0.502, 9.185, 8.266], [2.973, 0.729, 19.036], [4.315, 4.316, 22.902], [1.838, 2.561, 24.66], [4.647, 6.066, 24.714], [9.897, 2.559, 24.714], [1.839, 6.063, 24.661], [8.326, 9.424, 21.009], [1.378, 4.018, 20.528], [3.204, 9.563, 23.187], [7.087, 9.564, 24.658], [5.792, 7.812, 24.288], [0.541, 4.308, 24.29], [4.315, 0.814, 22.903], [1.787, 7.814, 22.701], [0.54, 7.81, 24.288], [2.644, 5.172, 13.622], [7.351, 6.357, 16.411], [0.543, 0.809, 24.29], [8.455, 9.562, 23.187], [2.597, 7.176, 19.033], [8.799, 4.362, 15.729], [9.567, 0.81, 22.902], [2.275, 6.847, 15.04], [7.038, 7.809, 22.701], [8.425, 0.54, 18.918], [1.838, 9.561, 24.66], [2.185, 5.32, 16.448], [7.089, 6.065, 24.661], [9.814, 6.602, 17.066], [4.964, 7.79, 19.566], [1.576, 1.021, 20.57], [7.168, 10.01, 16.72], [7.826, 2.619, 21.011], [4.384, 9.833, 19.411], [7.136, 4.47, 20.518], [3.204, 6.065, 23.187], [5.79, 0.812, 24.289], [4.646, 9.562, 24.714], [7.085, 2.561, 24.659], [1.029, 6.223, 17.972], [9.436, 9.125, 19.272], [9.898, 6.06, 24.712], [1.787, 4.312, 22.704], [1.814, 7.429, 12.925], [8.454, 2.559, 23.188], [8.455, 6.06, 23.187], [4.644, 2.566, 24.715], [3.028, 9.517, 20.979], [1.821, 2.745, 15.326], [5.897, 9.669, 20.806], [9.565, 4.308, 22.903], [7.576, 2.216, 16.89], [3.205, 2.564, 23.187], [7.037, 0.812, 22.703], [3.066, 2.541, 21.038], [5.79, 4.314, 24.29], [1.68, 7.973, 20.609], [7.035, 4.314, 22.704], [0.318, 2.442, 21.049], [1.787, 0.814, 22.702], [9.566, 7.811, 22.9], [6.737, 7.791, 20.632], [10.328, 1.889, 16.989], [5.677, 6.012, 21.004], [7.168, 0.766, 20.48], [3.61, 2.739, 17.077], [4.316, 7.814, 22.9], [9.897, 9.56, 24.714], [3.93, 2.656, 19.116], [0.269, 5.003, 19.34], [3.416, 3.921, 15.313], [8.161, 6.148, 21.013], [8.9, 0.685, 16.888], [7.1, 4.356, 12.714], [8.43, 8.269, 15.23], [5.319, 4.088, 19.63], [5.953, 4.291, 16.336], [4.849, 3.155, 14.148], [7.575, 3.896, 16.9], [5.481, 1.223, 19.408], [3.905, 9.324, 17.564], [9.147, 6.244, 15.321], [5.543, 6.091, 16.389], [1.747, 1.866, 16.984], [4.378, 6.01, 15.166], [1.971, 0.109, 16.431], [5.683, 8.004, 16.46], [4.198, 5.952, 19.728], [9.815, 9.615, 17.385], [4.708, 5.98, 17.802], [3.217, 8.64, 15.025], [7.802, 4.386, 18.508], [0.55, 9.823, 20.316], [5.644, 3.37, 12.593], [1.569, 2.538, 18.849], [7.26, 8.35, 16.838], [2.939, 4.542, 19.187], [0.35, 6.378, 14.694], [7.601, 8.136, 18.644], [2.821, 6.118, 21.158]]}, "structure_after_r2SCAN": {"cell_angstrom": [10.5, 10.5, 30.0], "elements": "Si Si O O O O Si Si O Si Si Si O O Si O O O O O Si Si Si O Si Si O O Si Si O Si O O O O O Si Si O O O O O O O O O O O Si O Si O O O Si O O O Si O O O O O O O O Si Si O O O O O O O O Hf Hf O Hf Hf O O Hf O O Hf Hf O O O Hf O O O O O O O Hf O O Hf Hf Hf Hf O O Hf Hf O O O Hf Hf O O O O O O Hf O O Hf Hf O O O O Hf O O Hf O O O Hf O Hf O Ta O O O O O V O O Ta V Ta O O O Ta O O O O O V O V O O O O", "tags": "0101000101110111110101010110000011101111000110111011010110100001100110101222221122222221122112121212111111122221122122211121221212122111112211111111111111111111111111111111", "positions_angstrom": [[0.085, 1.847, 6.356], [0.978, 8.063, 9.329], [5.733, 1.923, 9.019], [1.406, 2.923, 11.527], [9.48, 2.924, 5.725], [9.494, 8.159, 6.296], [8.336, 3.964, 6.352], [1.116, 8.886, 12.383], [6.788, 7.422, 6.067], [2.738, 2.264, 10.934], [6.819, 1.439, 10.151], [3.044, 9.417, 16.33], [6.843, 3.628, 5.778], [3.948, 6.75, 11.609], [4.806, 8.047, 11.206], [4.926, 4.354, 11.608], [6.308, 8.067, 11.773], [10.273, 9.009, 13.234], [8.656, 5.58, 6.248], [7.881, 9.844, 12.868], [0.212, 9.227, 6.648], [0.478, 4.188, 11.131], [4.4, 2.756, 8.624], [9.891, 4.55, 12.257], [8.275, 7.118, 6.728], [8.781, 7.14, 9.804], [1.076, 8.771, 10.782], [4.267, 8.167, 5.285], [3.259, 9.254, 6.035], [3.869, 7.798, 8.404], [1.657, 8.867, 5.924], [5.261, 3.991, 6.038], [0.376, 7.84, 19.405], [8.234, 5.954, 10.765], [3.68, 1.678, 12.187], [4.216, 2.88, 5.413], [4.164, 9.449, 11.683], [3.15, 0.16, 11.805], [7.406, 9.225, 11.446], [3.472, 3.209, 9.86], [1.594, 2.156, 5.807], [10.28, 0.24, 6.16], [2.362, 7.375, 8.831], [4.883, 8.03, 9.607], [1.957, 10.195, 12.783], [8.092, 7.309, 8.348], [8.35, 1.74, 9.651], [2.504, 0.727, 10.387], [6.496, 2.123, 11.573], [3.715, 9.208, 7.606], [8.492, 5.389, 12.287], [8.622, 8.526, 10.637], [5.203, 6.975, 5.964], [8.602, 6.504, 13.43], [8.313, 3.641, 7.933], [9.24, 0.492, 14.854], [9.0, 9.632, 14.014], [0.012, 2.103, 7.958], [10.355, 6.907, 9.477], [4.516, 6.73, 7.404], [3.172, 1.799, 6.084], [5.078, 5.465, 5.339], [3.427, 1.845, 7.695], [1.59, 5.426, 11.116], [10.15, 3.777, 9.804], [3.462, 0.288, 5.528], [4.916, 3.97, 7.651], [1.955, 8.2, 16.617], [6.767, 10.345, 10.463], [9.313, 2.744, 8.826], [2.587, 6.107, 12.186], [0.502, 9.185, 8.266], [3.216, 1.046, 18.841], [4.598, 4.648, 22.782], [2.122, 2.893, 24.54], [4.931, 6.398, 24.594], [10.18, 2.891, 24.594], [2.122, 6.395, 24.54], [8.6, 9.753, 20.893], [1.656, 4.338, 20.423], [3.488, 9.895, 23.067], [7.371, 9.896, 24.538], [6.076, 8.144, 24.168], [0.824, 4.64, 24.169], [4.598, 1.146, 22.783], [2.07, 8.146, 22.581], [0.823, 8.141, 24.168], [2.806, 5.3, 13.567], [7.586, 6.57, 16.372], [0.826, 1.141, 24.169], [8.739, 9.894, 23.066], [2.877, 7.506, 18.922], [9.068, 4.602, 15.651], [9.85, 1.142, 22.782], [2.551, 7.072, 14.931], [7.321, 8.141, 22.581], [8.67, 0.82, 18.773], [2.122, 9.893, 24.54], [2.459, 5.59, 16.365], [7.372, 6.396, 24.541], [10.062, 6.876, 16.996], [5.252, 8.105, 19.422], [1.846, 1.348, 20.449], [7.418, 10.238, 16.644], [8.091, 2.937, 20.89], [4.655, 10.157, 19.258], [7.417, 4.792, 20.403], [3.487, 6.397, 23.067], [6.073, 1.144, 24.169], [4.93, 9.894, 24.593], [7.368, 2.893, 24.538], [1.3, 6.526, 17.875], [9.709, 9.428, 19.153], [10.181, 6.392, 24.591], [2.071, 4.644, 22.584], [1.936, 7.53, 12.824], [8.737, 2.891, 23.068], [8.738, 6.392, 23.066], [4.928, 2.898, 24.595], [3.312, 9.864, 20.84], [2.051, 2.976, 15.296], [6.165, 9.991, 20.663], [9.848, 4.64, 22.783], [7.839, 2.467, 16.758], [3.488, 2.896, 23.066], [7.32, 1.143, 22.582], [3.355, 2.837, 20.917], [6.073, 4.645, 24.17], [1.967, 8.308, 20.486], [7.318, 4.646, 22.584], [0.596, 2.762, 20.954], [2.071, 1.146, 22.582], [9.849, 8.143, 22.779], [7.007, 8.111, 20.519], [10.607, 2.093, 16.911], [5.95, 6.34, 20.897], [7.44, 1.084, 20.353], [3.874, 3.01, 16.992], [4.599, 8.146, 22.78], [10.18, 9.892, 24.593], [4.212, 2.988, 19.008], [0.538, 5.348, 19.283], [3.634, 4.141, 15.24], [8.436, 6.472, 20.886], [9.159, 0.936, 16.75], [7.312, 4.401, 12.779], [8.626, 8.484, 15.166], [5.588, 4.419, 19.53], [6.197, 4.526, 16.208], [5.001, 3.293, 14.062], [7.819, 4.147, 16.789], [5.744, 1.542, 19.286], [4.201, 9.609, 17.416], [9.399, 6.487, 15.26], [5.787, 6.336, 16.252], [2.038, 2.076, 16.939], [4.639, 6.24, 14.998], [2.248, 0.345, 16.286], [5.926, 8.239, 16.307], [4.48, 6.278, 19.608], [10.083, 9.87, 17.256], [4.944, 6.254, 17.665], [3.504, 8.865, 14.881], [8.052, 4.629, 18.398], [0.821, 10.156, 20.175], [5.843, 3.473, 12.542], [1.823, 2.86, 18.767], [7.488, 8.582, 16.759], [3.209, 4.857, 19.082], [0.6, 6.575, 14.646], [7.883, 8.398, 18.556], [3.115, 6.46, 21.04]]}, "run_times": ["melt and quench of 2 cells with the learned potential PET-MAD, 64 runs (172 atoms): 1,992 to 7,139 s each on 4 vCPUs (AMD EPYC, Intel Xeon).", "r²SCAN relaxation, 128 runs (172 atoms): 123 to 1,000 s each on 16 vCPUs (AMD EPYC, Intel Xeon).", "HSE06 single point, 4 runs (172 atoms): 624 to 1,039 s each on 16 vCPUs (AMD EPYC, Intel Xeon)."]}